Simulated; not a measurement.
{"formula": "Hf2CuZn16", "space_group": "R3m", "property": "orbital make-up of the electronic states", "method": {"name": "r²SCAN, with Löwdin's projections of the states", "program": "our DFT code", "known_error": "In our tests on 61 crystals, our DFT code and VASP agreed within 0.05 eV on a centre and 1 point on a share nine times in ten, but another choice of orbitals often changes a share by 10 to 60% of itself, and typically moves a centre by 0.1 eV, or by 0.3 for an early metal's d and 0.7 for a metal's p."}, "notes": ["Our DFT code projects the states on free atoms' orbitals, made orthogonal by Löwdin's method, and our own script averages over energy, so counts and shares are approximate.", "A shell's centre is the mean energy of the middle 80% of its filled states, over all its element's atoms, and its marks are the means around their 10% and 90% points. Its count includes its share of the bonds, so a formally empty shell has one too.", "In our tests against measurement (in arXiv:1505.05245 and arXiv:2007.11150), r²SCAN put the d states of Zn and Cd 1.6 to 3.2 eV too high.", "Energies are from the Fermi level, and states are counted down to −12 eV, or −17 for Hf 5d and Zn 3d. A shell may have gaps between its marks, so its centre is a mean and needn't be a level. Weight in a distant band can pull a mark far out, and the centre too.", "Densities of states are of both spins, and are converged to about 5%, except beside narrow peaks and in dips. Those at the Fermi level are averaged over about 0.1 eV, so beside a steep edge they take in its tail.", "These states are calculated without spin–orbit coupling, which would split Hf 5d."], "caution": "Some of these results are doubtful; see the notes after them.", "structure": {"cell": {"a": 8.634, "c": 12.735}, "sites": [["Hf", "3a", 0, 0, 0], ["Hf", "3a", 0, 0, 0.3352], ["Cu", "3a", 0, 0, 0.5655], ["Zn", "3a", 0, 0, 0.7668], ["Zn", "9b", 0.1623, 0.8377, 0.15], ["Zn", "9b", 0.1639, 0.8361, 0.4995], ["Zn", "9b", 0.1728, 0.8272, 0.8498], ["Zn", "18c", 0.0341, 0.3674, 0.3326]], "relaxed_in": "r²SCAN", "starting_structure": "a calculated one from the Alexandria database"}, "values": {"filled_shells": {"Hf 5d": {"electrons_per_atom": 3.9, "centre_eV": -2.15, "lower_mark_eV": -6.6, "upper_mark_eV": -0.4}, "Cu 3d": {"electrons_per_atom": 9.8, "centre_eV": -3.3, "lower_mark_eV": -4.1, "upper_mark_eV": -2.6}, "Zn 3d": {"electrons_per_atom": 10.0, "centre_eV": -8.0, "lower_mark_eV": -8.8, "upper_mark_eV": -7.3}}, "states_at_the_fermi_level_per_eV_per_atom": 0.2, "mean_states_per_eV_per_atom_in_ranges_from_the_fermi_level": {"−1.5 to 0 eV": 0.31, "−0.3 to 0 eV": 0.22, "0 to 0.3 eV": 0.23, "0 to 1.5 eV": 0.25}, "shares_at_the_fermi_level_percent": {"Hf 5d": 42, "Zn 3d": 2, "Cu 3d": 1, "the rest": 54}, "states_at_the_fermi_level_per_eV_per_atom_of_its_element": {"Hf 5d": 0.81, "Cu 3d": 0.049, "Zn 3d": 0.006}}, "ground_state": {"method": "r²SCAN", "program": "our DFT code", "energy_above_hull_meV_per_atom": 23, "magnetic_order": "none"}, "notes_on_the_results": {"notes": ["Within 1.5 eV of the Fermi level the density of states, per eV and atom and averaged over about 0.1 eV, is highest (0.40) at the lower end of that range. Within 1.5 eV of the Fermi level it is lowest (0.19) at −0.05 eV.", "The rest of the states lies in shells that aren't named, such as most elements' outer s, or in no orbital, as between the atoms. At the Fermi level it is so large that the named shells are a poor description. Most metals' empty p shells aren't projected on, so their neighbours' counts and shares take in part of that weight."]}, "run_times": {"this_property": ["Our DFT code, r²SCAN single point with density of states (19 atoms, 6×6×6 k-mesh, 10×10×10 k-mesh for the density of states): 99 s on 16 vCPUs (Intel Xeon)."]}}